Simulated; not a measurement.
{"material": "amorphous SiO₂/largely crystalline HfO₂ with an oxide layer of 75% Sn and 25% C", "family": "dipole layers between amorphous silica and largely crystalline hafnia", "design": {"dopant": "C", "codopant": "Sn", "share": 75}, "added_cations_1e14_per_cm2": {"C": 1.81, "Sn": 5.44}, "method": "Learned potentials made this structure. NEP89 quenched the two films, and PET-MAD relaxed them, and then, with every mass set to 25 u, melted the middle of the stack at 5000 K, held it at 3200 K for 4.5 ps, cooled it to 1400 K in 9 ps and then to 100 K, and relaxed it. r²SCAN at 500 eV (PAW, Γ point, dipole correction) then relaxed it for up to 12 steps, towards 0.12 eV/Å. Atoms tagged 0 stayed where the potentials put them, and those tagged 2 moved as one body. The undoped stacks' and crystalline oxides' values were calculated beforehand in the DFT code, with the same PAW files. A threshold shift is the vacuum step of a blank, which is the same stack with a layer of HfO₂, less this stack's. In trials with C alone, no chain of bonds joined the silica to the hafnia in 12 of 16 cells. The shift of such a cell is that of two separate faces with the oxide between them, and not of a bonded gate stack. About half of the carbon was free CO₂.", "check_against_measurements": "This method missed its check: for six elements, differences between mean shifts were 0.32 V off, where 0.25 was allowed and predicting no change gives 0.44. That supports a large change's direction, and not its size. The other quantities are unchecked. No measured shift was compared for C. No measured shift was compared for Sn.", "limits": "There is no silicon channel, gate metal or fixed charge, and the layer was put at the interface by hand. The potentials have no explicit long-range electrostatics. PET-MAD's energies favour large dipoles more than r²SCAN's do, so it probably exaggerates differences between layers. The slab's free faces can set its gap. The melt's height is fixed by an assumed volume for each oxide, which the added thickness mostly repeats.", "note": "This is one small glass. Its step scatters from glass to glass by 0.6 to 1.2 V, depending on the layer, so only the mean of many is a prediction. A state's shares are as the DFT code divides it among the atoms, and another division would give other shares.", "zero_of_the_shifts": "The blank only adds HfO₂ to HfO₂, which should shift nothing, yet its vacuum step lies 0.26 ± 0.05 V from that of the stack with no layer, for an unknown cause. So the zero of these shifts is unsure by about that much, and those from the blank were mostly more negative than the measured ones. This layer's mean shift is negative from the blank and positive from the stack with no layer, so the calculation doesn't show which way it moves a threshold.", "threshold_shift_of_all_cells_V": {"mean": -0.036, "standard_error": 0.083, "cells": 109, "mean_from_the_stack_with_no_layer": 0.243}, "r2SCAN": {"vacuum_step_hafnia_less_silica_eV": -0.63, "slab_gap_eV": 1.971, "highest_filled_state_shares": {"O": 0.95, "Si": 0.0, "Hf": 0.04, "Sn": 0.0, "C": 0.0}, "lowest_empty_state_shares": {"O": 0.55, "Si": 0.02, "Hf": 0.03, "Sn": 0.4, "C": 0.0}, "threshold_shift_V": -1.232, "largest_force_left_eV_per_angstrom": 0.646, "dopants": {"C": {"effective_coordination_number": 2.45, "oxygen_bond_angstrom": 1.22, "share_of_its_oxygens_on_Si": 0.2, "share_of_its_oxygens_on_Hf": 0.0}, "Sn": {"effective_coordination_number": 4.79, "oxygen_bond_angstrom": 2.015, "share_of_its_oxygens_on_Si": 0.21, "share_of_its_oxygens_on_Hf": 0.67}}, "Si_O_Si_bridges": 45, "oxygens_on_one_Si": 6, "O_O_bonds": 0}, "structure_from_the_learned_potentials": {"cell_angstrom": [10.5, 10.5, 30.0], "elements": "O O O O Si O Si O O O O O Si O O Si Si Si O Si Si O O O Si O Si O O Si O O O Si O O O O O Si Si O O Si O O O O O Si Si O O O O O O Si Si O Si O O O Si Si O O Si O O Si O Hf Hf O O O O O O O O O O O O Hf O O Hf Hf O O O Hf Hf O O Hf O Hf Hf O Hf Hf Hf Hf O O Hf O Hf O O O O O O O O O O Hf O O O O Hf Hf Hf Hf O O O O Hf O Hf O O Hf O O O Sn O O Sn O Sn C Sn Sn O O C O O O O O Sn O O O O O", "tags": "010011110010000101000110111100010010000011101100100010111111000110101101212112222211122112221222111211121121112222121111211121222112122222212111111111111111111111111111", "positions_angstrom": [[7.958, 3.794, 7.838], [7.652, 0.567, 10.122], [5.118, 6.359, 5.538], [9.864, 5.05, 6.287], [2.941, 9.618, 9.771], [0.808, 2.785, 9.925], [2.835, 4.887, 11.163], [5.913, 1.291, 12.123], [9.252, 0.925, 7.99], [0.346, 1.408, 5.856], [3.931, 6.124, 11.149], [6.62, 9.999, 7.852], [1.799, 3.466, 8.801], [5.679, 4.941, 7.627], [5.818, 0.955, 5.679], [10.233, 5.821, 11.557], [1.825, 1.175, 6.534], [7.364, 0.691, 11.72], [1.164, 7.209, 6.745], [4.845, 2.131, 6.23], [5.746, 4.946, 5.994], [6.626, 3.969, 9.9], [6.965, 5.515, 12.009], [1.703, 10.051, 6.54], [0.978, 1.357, 10.689], [5.208, 7.949, 12.674], [6.414, 8.85, 13.312], [7.344, 7.854, 14.145], [5.318, 7.782, 7.868], [0.31, 5.913, 7.319], [3.46, 8.271, 6.193], [1.299, 5.459, 11.304], [8.858, 8.914, 9.019], [5.643, 9.071, 8.801], [3.22, 8.62, 11.012], [2.117, 8.838, 8.618], [7.311, 4.863, 5.529], [4.976, 3.59, 5.478], [1.847, 2.175, 7.822], [2.095, 8.552, 7.02], [9.03, 7.368, 9.504], [7.401, 9.676, 12.292], [10.208, 0.382, 10.373], [9.296, 1.217, 6.36], [9.803, 6.014, 13.11], [3.016, 4.074, 9.718], [4.357, 10.012, 9.119], [9.771, 6.56, 8.344], [7.659, 6.507, 9.674], [6.4, 3.652, 8.311], [5.002, 7.804, 6.268], [8.697, 2.614, 5.784], [9.944, 7.279, 10.836], [8.28, 0.032, 5.81], [1.333, 1.705, 12.223], [8.482, 1.75, 12.277], [5.717, 8.26, 10.234], [8.996, 0.04, 9.342], [5.263, 1.16, 13.631], [9.194, 4.764, 10.819], [6.719, 10.214, 6.215], [3.318, 1.574, 5.956], [5.481, 2.404, 7.74], [1.647, 2.883, 14.538], [2.409, 2.493, 13.183], [8.514, 4.124, 6.342], [2.247, 0.494, 10.165], [6.064, 8.851, 5.59], [7.594, 5.132, 10.59], [5.589, 10.073, 14.095], [1.253, 4.799, 8.051], [4.532, 7.66, 11.247], [6.229, 2.387, 22.698], [8.741, 9.41, 20.381], [7.694, 2.385, 24.091], [10.095, 0.65, 20.827], [10.098, 4.19, 20.836], [0.976, 5.887, 22.702], [0.976, 9.392, 22.698], [0.978, 2.39, 22.708], [8.952, 9.4, 22.501], [3.74, 7.641, 24.457], [4.755, 9.412, 18.835], [10.058, 2.411, 18.928], [2.296, 0.63, 20.559], [6.546, 4.133, 24.52], [3.703, 9.402, 22.502], [0.841, 0.66, 18.91], [7.575, 4.205, 20.452], [3.738, 4.139, 24.468], [5.116, 7.636, 22.992], [7.698, 5.884, 24.09], [7.299, 2.303, 18.739], [1.301, 7.64, 24.51], [8.954, 2.388, 22.509], [5.11, 0.638, 22.99], [6.864, 2.322, 16.501], [7.268, 9.386, 18.974], [2.063, 2.431, 18.833], [10.36, 0.64, 22.993], [4.837, 0.588, 20.865], [6.105, 7.696, 19.224], [3.399, 9.424, 20.369], [6.551, 7.635, 24.516], [3.387, 5.885, 20.39], [6.131, 0.62, 19.222], [7.698, 9.389, 24.087], [3.391, 2.362, 20.398], [7.59, 0.677, 20.674], [0.764, 0.901, 16.927], [2.448, 5.887, 24.087], [6.225, 9.387, 22.702], [2.447, 2.389, 24.096], [8.986, 4.139, 24.464], [0.611, 4.076, 16.885], [1.294, 0.637, 24.52], [1.866, 7.728, 13.758], [2.346, 7.676, 20.585], [4.878, 5.85, 19.029], [4.815, 4.104, 20.917], [8.985, 0.637, 24.466], [10.131, 7.579, 20.77], [2.314, 4.119, 20.693], [8.728, 5.923, 20.312], [6.543, 0.638, 24.516], [10.064, 9.406, 18.894], [3.736, 0.64, 24.464], [1.298, 4.141, 24.522], [10.363, 7.64, 22.989], [8.716, 2.376, 20.353], [0.926, 7.766, 19.024], [10.362, 4.137, 22.996], [7.592, 7.574, 20.664], [8.953, 5.89, 22.504], [8.99, 7.641, 24.458], [3.706, 5.885, 22.504], [2.447, 9.392, 24.086], [3.703, 2.392, 22.51], [5.11, 4.134, 22.996], [8.724, 2.537, 16.29], [6.227, 5.883, 22.705], [0.903, 4.062, 19.17], [4.849, 7.707, 20.865], [1.977, 5.852, 18.895], [6.018, 2.074, 14.706], [6.728, 5.991, 16.576], [9.697, 1.445, 14.096], [0.209, 9.285, 13.305], [5.971, 4.076, 19.216], [8.648, 5.964, 15.758], [10.356, 5.877, 16.698], [1.031, 8.502, 13.534], [4.643, 9.475, 16.602], [0.147, 2.34, 15.777], [8.891, 3.476, 13.644], [0.784, 7.517, 16.978], [9.018, 2.272, 13.401], [6.058, 0.558, 17.108], [6.142, 4.125, 17.192], [6.36, 5.285, 14.781], [3.011, 3.805, 12.369], [3.683, 1.496, 13.501], [7.893, 5.915, 13.716], [4.806, 2.376, 18.977], [9.977, 5.785, 18.713], [5.84, 7.702, 17.064], [2.085, 9.411, 18.746], [7.386, 6.132, 18.556]]}, "structure_after_r2SCAN": {"cell_angstrom": [10.5, 10.5, 30.0], "elements": "O O O O Si O Si O O O O O Si O O Si Si Si O Si Si O O O Si O Si O O Si O O O Si O O O O O Si Si O O Si O O O O O Si Si O O O O O O Si Si O Si O O O Si Si O O Si O O Si O Hf Hf O O O O O O O O O O O O Hf O O Hf Hf O O O Hf Hf O O Hf O Hf Hf O Hf Hf Hf Hf O O Hf O Hf O O O O O O O O O O Hf O O O O Hf Hf Hf Hf O O O O Hf O Hf O O Hf O O O Sn O O Sn O Sn C Sn Sn O O C O O O O O Sn O O O O O", "tags": "010011110010000101000110111100010010000011101100100010111111000110101101212112222211122112221222111211121121112222121111211121222112122222212111111111111111111111111111", "positions_angstrom": [[7.958, 3.794, 7.838], [7.601, 0.331, 10.22], [5.118, 6.359, 5.538], [9.864, 5.05, 6.287], [2.935, 9.624, 9.76], [0.808, 2.799, 9.926], [2.876, 4.871, 11.108], [5.736, 0.884, 12.105], [9.252, 0.925, 7.99], [0.346, 1.408, 5.856], [3.973, 6.107, 11.121], [6.62, 9.999, 7.852], [1.799, 3.466, 8.801], [5.679, 4.941, 7.627], [5.818, 0.955, 5.679], [10.297, 5.832, 11.484], [1.825, 1.175, 6.534], [7.283, 0.458, 11.8], [1.164, 7.209, 6.745], [4.845, 2.131, 6.23], [5.746, 4.946, 5.994], [6.64, 3.979, 9.901], [7.016, 5.539, 12.002], [1.703, 10.051, 6.54], [0.959, 1.362, 10.67], [5.084, 7.984, 12.69], [6.323, 8.646, 13.462], [7.059, 7.522, 14.338], [5.318, 7.782, 7.868], [0.31, 5.913, 7.319], [3.46, 8.271, 6.193], [1.354, 5.47, 11.213], [8.858, 8.914, 9.019], [5.643, 9.071, 8.801], [3.197, 8.605, 10.991], [2.117, 8.838, 8.618], [7.311, 4.863, 5.529], [4.976, 3.59, 5.478], [1.847, 2.175, 7.822], [2.095, 8.552, 7.02], [9.037, 7.375, 9.49], [7.398, 9.536, 12.609], [10.161, 0.422, 10.382], [9.296, 1.217, 6.36], [9.94, 5.977, 13.06], [3.052, 4.049, 9.68], [4.357, 10.012, 9.119], [9.771, 6.56, 8.344], [7.655, 6.533, 9.669], [6.4, 3.652, 8.311], [5.002, 7.804, 6.268], [8.697, 2.614, 5.784], [9.966, 7.297, 10.815], [8.28, 0.032, 5.81], [1.281, 1.702, 12.211], [8.235, 1.699, 12.293], [5.723, 8.274, 10.255], [8.976, 0.025, 9.341], [5.148, 1.138, 13.6], [9.221, 4.79, 10.77], [6.719, 10.214, 6.215], [3.318, 1.574, 5.956], [5.481, 2.404, 7.74], [1.571, 3.016, 14.444], [2.345, 2.522, 13.141], [8.514, 4.124, 6.342], [2.226, 0.491, 10.164], [6.064, 8.851, 5.59], [7.613, 5.149, 10.557], [5.458, 9.954, 14.386], [1.253, 4.799, 8.051], [4.512, 7.66, 11.213], [5.977, 2.748, 22.465], [8.495, 9.772, 20.145], [7.442, 2.746, 23.858], [9.836, 1.013, 20.571], [9.85, 4.547, 20.599], [0.724, 6.249, 22.468], [0.724, 9.753, 22.465], [0.727, 2.752, 22.475], [8.7, 9.762, 22.267], [3.488, 8.002, 24.224], [4.546, 9.801, 18.307], [9.859, 2.783, 18.696], [2.06, 0.968, 20.405], [6.294, 4.494, 24.287], [3.451, 9.763, 22.268], [0.621, 0.996, 18.78], [7.349, 4.604, 20.18], [3.486, 4.5, 24.235], [4.864, 7.997, 22.758], [7.447, 6.246, 23.857], [7.115, 2.702, 18.428], [1.049, 8.001, 24.277], [8.702, 2.75, 22.276], [4.858, 0.999, 22.757], [6.794, 2.976, 16.174], [7.008, 9.752, 18.635], [1.865, 2.747, 18.642], [10.108, 1.002, 22.76], [4.611, 0.888, 20.564], [5.912, 8.002, 19.035], [3.18, 9.785, 20.131], [6.3, 7.997, 24.283], [3.149, 6.247, 20.175], [5.937, 1.075, 19.0], [7.447, 9.75, 23.854], [3.159, 2.7, 20.193], [7.35, 1.056, 20.403], [0.542, 1.127, 16.779], [2.196, 6.249, 23.854], [5.974, 9.748, 22.468], [2.195, 2.75, 23.862], [8.734, 4.501, 24.231], [0.644, 4.364, 16.703], [1.042, 0.999, 24.286], [2.158, 7.675, 14.05], [2.111, 8.035, 20.376], [4.73, 6.248, 18.874], [4.554, 4.458, 20.679], [8.734, 0.998, 24.232], [9.885, 7.928, 20.52], [2.086, 4.477, 20.482], [8.563, 6.289, 20.083], [6.291, 0.999, 24.283], [9.835, 9.741, 18.689], [3.484, 1.002, 24.231], [1.046, 4.503, 24.289], [10.112, 8.002, 22.755], [8.517, 2.767, 20.117], [0.718, 8.142, 18.832], [10.11, 4.498, 22.763], [7.345, 7.941, 20.435], [8.701, 6.252, 22.271], [8.738, 8.003, 24.224], [3.454, 6.246, 22.271], [2.195, 9.753, 23.852], [3.451, 2.754, 22.276], [4.859, 4.495, 22.762], [8.649, 3.134, 16.056], [5.975, 6.245, 22.472], [0.713, 4.393, 18.986], [4.617, 8.167, 20.582], [1.802, 6.202, 18.638], [6.028, 2.123, 14.456], [6.838, 6.282, 16.318], [9.544, 1.545, 14.084], [0.559, 9.265, 13.49], [5.718, 4.434, 19.041], [8.758, 6.107, 15.605], [10.48, 6.181, 16.534], [1.352, 8.471, 13.775], [5.409, 9.793, 16.475], [0.061, 2.622, 15.695], [8.841, 3.543, 13.365], [0.657, 7.935, 16.76], [8.886, 2.286, 13.309], [6.025, 1.083, 16.82], [5.919, 4.614, 17.078], [6.674, 4.818, 14.843], [3.033, 3.772, 12.309], [3.578, 1.46, 13.535], [8.098, 5.51, 13.656], [4.606, 2.73, 18.76], [9.821, 6.085, 18.471], [5.654, 7.896, 16.703], [1.871, 9.779, 18.553], [7.306, 6.641, 18.262]]}, "run_times": ["melt and quench of 2 cells with the learned potential PET-MAD, 64 runs (168 atoms): 2,251 to 5,944 s each on 4 vCPUs (AMD EPYC, Intel Xeon).", "r²SCAN relaxation, 119 runs (168 atoms): 182 to 920 s each on 16 vCPUs (AMD EPYC, Intel Xeon).", "HSE06 single point, 4 runs (168 atoms): 528 to 928 s each on 16 vCPUs (AMD EPYC, Intel Xeon)."]}